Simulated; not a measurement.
{"formula": "Bi3Te2Se2", "space_group": "C2/m", "property": "orbital make-up of the electronic states", "method": {"name": "r²SCAN+rVV10, with Löwdin's projections of the states", "program": "our DFT code", "known_error": "In our tests on 61 crystals, our DFT code and VASP agreed within 0.05 eV on a centre and 1 point on a share nine times in ten, but another choice of orbitals often changes a share by 10 to 60% of itself, and typically moves a centre by 0.1 eV, or by 0.3 for an early metal's d and 0.7 for a metal's p."}, "notes": ["Our DFT code projects the states on free atoms' orbitals, made orthogonal by Löwdin's method, and our own script averages over energy, so counts and shares are approximate.", "A shell's centre is the mean energy of the middle 80% of its filled states, over all its element's atoms, and its marks are the means around their 10% and 90% points. Its count includes its share of the bonds, so a formally empty shell has one too.", "Energies are from the Fermi level, and states are counted down to −17 eV. A shell may have gaps between its marks, so its centre is a mean and needn't be a level. Weight in a distant band can pull a mark far out, and the centre too.", "Densities of states are of both spins, and are converged to about 5%, except beside narrow peaks and in dips. Those at the Fermi level are averaged over about 0.1 eV, so beside a steep edge they take in its tail.", "The rest of the states lies in shells that aren't named, such as most elements' outer s, or in no orbital, as between the atoms.", "These states are calculated without spin–orbit coupling, which would split Bi 6p, Se 4p and Te 5p."], "structure": {"cell": {"a": 14.271, "b": 4.34, "c": 7.443, "beta": 94.35}, "sites": [["Bi", "2a", 0, 0, 0], ["Bi", "4i", 0.2582, 0, 0.7509], ["Te", "4i", 0.1172, 0, 0.3861], ["Se", "4i", 0.3719, 0, 0.0961]], "relaxed_in": "r²SCAN+rVV10", "starting_structure": "a calculated one from the Alexandria database"}, "values": {"filled_shells": {"Bi 6s": {"electrons_per_atom": 2.0, "centre_eV": -11.49, "lower_mark_eV": -14.0, "upper_mark_eV": -5.6}, "Bi 6p": {"electrons_per_atom": 2.6, "centre_eV": null, "lower_mark_eV": null, "upper_mark_eV": -1.4}, "Te 5s": {"electrons_per_atom": 1.9, "centre_eV": -11.65, "lower_mark_eV": -13.2, "upper_mark_eV": -8.2}, "Te 5p": {"electrons_per_atom": 4.3, "centre_eV": -3.2, "lower_mark_eV": -5.9, "upper_mark_eV": -1.8}, "Se 4p": {"electrons_per_atom": 4.5, "centre_eV": -3.58, "lower_mark_eV": -6.3, "upper_mark_eV": -1.9}}, "states_at_the_fermi_level_per_eV_per_atom": 0.38, "mean_states_per_eV_per_atom_in_ranges_from_the_fermi_level": {"−1.5 to 0 eV": 0.12, "−0.3 to 0 eV": 0.28, "0 to 0.3 eV": 0.5, "0 to 1.5 eV": 0.6}, "shares_at_the_fermi_level_percent": {"Bi 6p": 67, "Te 5p": 13, "Se 4p": 9, "Te 5s": 2, "Bi 6s": 1, "the rest": 8}, "states_at_the_fermi_level_per_eV_per_atom_of_its_element": {"Bi 6s": 0.01, "Bi 6p": 0.59, "Te 5s": 0.033, "Te 5p": 0.17, "Se 4p": 0.12}}, "ground_state": {"method": "r²SCAN+rVV10", "program": "our DFT code", "energy_above_hull_meV_per_atom": 78, "magnetic_order": "none"}, "notes_on_the_results": {"notes": ["Part of Bi 6p lies far down, among the s bands, which pull its lower mark down to −10.2 eV, and can pull its centre too, which comes out at −4.36 eV, so neither is given as a value.", "Within 1.5 eV of the Fermi level the density of states, per eV and atom and averaged over about 0.1 eV, is highest (0.79) at the upper end of that range. Unaveraged, it is under 0.002, as in a gap or a very light band, from about −1.33 to −0.83 eV."]}, "run_times": {"this_property": ["Our DFT code, r²SCAN+rVV10 single point with density of states (7 atoms, 405 k-points, 2,304-point k-mesh for the density of states): 48 s on 16 vCPUs (AMD EPYC)."]}}